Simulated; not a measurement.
{"formula": "Rb8Au2HgO", "space_group": "P-1", "property": "electric field gradients and quadrupole couplings", "method": {"name": "r²SCAN", "program": "dft", "known_error": "These runs use's own PAW data, which differ from the ground state's."}, "notes": ["The gradients are for atoms at rest. Vzz is the tensor's principal value of largest size. A coupling is the size of eQVzz/h, for the isotope's tabulated quadrupole moment Q (Stone, IAEA, INDC(NDS)-0833, 2021). A site's number counts its element's sites in the structure's order.", "Spin–orbit coupling is left out, which can move the gradients at and beside Au and Hg. In our tests it moved some heavy elements' by next to nothing, and Bi's in Bi₂Se₃ by over half.", "We haven't compared a gradient at Hg with measurement, so the known error doesn't cover it."], "caution": "Some of these results are doubtful; see the notes after them.", "structure": {"cell": {"a": 7.741, "b": 8.25, "c": 8.995, "alpha": 90.49, "beta": 100.82, "gamma": 94.82}, "sites": [["Rb", "2i", 0.1722, 0.7393, 0.4244], ["Rb", "2i", 0.2119, 0.2074, 0.3437], ["Rb", "2i", 0.2847, 0.6096, 0.9767], ["Rb", "2i", 0.2698, 0.0884, 0.7376], ["Au", "2i", 0.4527, 0.4717, 0.644], ["Hg", "1a", 0, 0, 0], ["O", "1b", 0, 0, 0.5]], "relaxed_in": "r²SCAN", "starting_structure": "a calculated one from the Alexandria database"}, "values": {"sites": {"Rb1": {"Vzz_1e21_V_per_m2": -10.3, "asymmetry": 0.19, "isotope": "87Rb", "quadrupole_coupling_size_MHz": 33.3, "highest_NQR_line_MHz": 16.8}, "Rb2": {"Vzz_1e21_V_per_m2": -8.34, "asymmetry": 0.53, "isotope": "87Rb", "quadrupole_coupling_size_MHz": 26.9, "highest_NQR_line_MHz": 14.1}, "Rb3": {"Vzz_1e21_V_per_m2": -2.84, "asymmetry": 0.3, "isotope": "87Rb", "quadrupole_coupling_size_MHz": 9.18, "highest_NQR_line_MHz": 4.66}, "Rb4": {"Vzz_1e21_V_per_m2": -7.82, "asymmetry": 0.41, "isotope": "87Rb", "quadrupole_coupling_size_MHz": 25.3, "highest_NQR_line_MHz": 13.0}, "Au": {"Vzz_1e21_V_per_m2": -13.6, "asymmetry": 0.24, "Vzz_axis": "towards a neighbouring Au", "isotope": "197Au", "quadrupole_coupling_size_MHz": 180, "highest_NQR_line_MHz": 90.9}, "Hg": {"Vzz_1e21_V_per_m2": 24.3, "asymmetry": 0.86, "isotope": "201Hg", "quadrupole_coupling_size_MHz": 228, "highest_NQR_line_MHz": 127}, "O": {"Vzz_1e21_V_per_m2": 1.34, "asymmetry": 0.94, "isotope": "17O", "quadrupole_coupling_size_MHz": 0.83, "highest_NQR_line_MHz": 0.222}}}, "ground_state": {"method": "r²SCAN", "program": "dft", "energy_above_hull_meV_per_atom": 58, "magnetic_order": "none"}, "notes_on_the_results": {"notes": ["By Löwdin's projections in the DFT code, Au's d orbitals hold 9.93 electrons, and dxy + dx²−y² − (dxz + dyz)/2 − dz² is +0.02, with z along the axis of Vzz. These counts move charge from anions to cations, so they compare only between sites with like neighbours, and to about 0.03 electron. A positive imbalance makes Vzz more positive, but uneven p orbitals, which aren't counted, often outweigh it.", "The gradient at Au is less sure than the known error says. Those of linear gold(I) were 11 to 38% too small, and those of square-planar gold(III) up to 1.9 mm/s off, most of all where the measured one is near zero.", "At Rb1, Rb2, Rb3, Rb4, Hg and O, a coarser mesh of k-points may change the gradient by up to a quarter, or by 0.04 × 10²¹ V/m² where it is small.", "Where the asymmetry is near 1, Vzz's sign and axis say little."]}, "run_times": {"this_property": ["r²SCAN single point with electric field gradients (12 atoms, 360 k-points): 67 s on 16 vCPUs (Intel Xeon).", "r²SCAN single point with electric field gradients on a coarser k-mesh as a check (12 atoms, 160 k-points): 2.9 min on 4 vCPUs (Intel Xeon).", "r²SCAN single point (12 atoms, 160 k-points): 16 s on 16 vCPUs (AMD EPYC).", "Together these used 34 vCPU-minutes."]}}